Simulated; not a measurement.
{"formula": "Pb(BF4)2", "space_group": "C2/m", "property": "point defect", "of": {"defect": "B vacancy"}, "method": {"name": "r²SCAN supercell at one k-point, searched from several starting structures in PBEsol, corrected for its size, and set against HSE06's band edges", "program": "VASP 6.6.1, with our DFT code for the band edges and the permittivity, and pydefect 0.10.1 for the correction"}, "notes": ["The band edges are HSE06's, by our DFT code, 7.5 eV apart. Aligned by the mean electrostatic potential, HSE06's valence-band top lies 0.75 eV below r²SCAN's, and its conduction-band bottom 0.28 eV above r²SCAN's, whose gap is 6.52 eV with the supercell's settings. These values leave out spin–orbit coupling, which narrows the ground state's gap by 0.72 eV. Unless it is said below, a deep level stays put while those edges move, so its depth changes by that edge's shift.", "Only the nearest neighbours are listed, so longer bonds may be left out.", "The remaining notes are on the crystal's structure and ground state.", "Without spin–orbit coupling, the gap in r²SCAN of a halide of Tl or Pb is typically about 10% too narrow.", "With spin–orbit coupling a gap in r²SCAN is usually too narrow, so it needn't be nearer the real one than the gap without."], "caution": "Some of these results are doubtful; see the notes after them.", "values": {"stable_charges": null, "transition_levels": null, "formation_energy_with_fermi_level_at_valence_band_top_eV": null, "formation_energy_with_fermi_level_in_mid_gap_eV": null}, "structure": {"cell": {"a": 12.091, "b": 4.92, "c": 4.676, "beta": 111.8}, "sites": [["Pb", "2a", 0, 0, 0], ["B", "4i", 0.347, 0, 0.3981], ["F", "4i", 0.2238, 0, 0.318], ["F", "4i", 0.4036, 0, 0.7235], ["F", "8j", 0.1177, 0.2665, 0.7154]], "relaxed_in": "r²SCAN", "starting_structure": "a calculated one, made by putting other elements into a structure from the Materials Project or the Crystallography Open Database and relaxing it with the learned potential PET-OMat"}, "ground_state": {"method": "r²SCAN", "program": "our DFT code", "energy_above_hull_meV_per_atom": 0, "magnetic_order": "none"}, "notes_on_the_results": {"notes": ["Charges from +1 to −3 were calculated, in a supercell of 88 atoms whose images lie 9.8 Å apart. There, at one mean-value k-point, away from Γ, VASP relaxed 31 defect structures with PBEsol, and then, with r²SCAN, the best at each charge that the defect held. A relaxation stops, often at its first step in the second functional, once it is predicted to gain under 4 meV more in the first or 8 meV in the second, and that gain is counted. One that runs out of steps may have up to 50 meV left. The size correction (after Kumagai and Oba) uses a static permittivity taken as 12 to 151 by axis. In our DFT code's perturbation theory with r²SCAN a polar vibration is too near zero in frequency to fix the permittivity, and that vibration is taken as real and very soft.", "The defect's levels aren't settled, since at a charge of −1 and −3 a run didn't finish or didn't settle, and at a charge of +1 the whole cell rearranged.", "The study goes on without counting those runs of the defect, so none of the numbers below is settled. Started from the distortion around one of the defect's states, the perfect supercell falls by 0.17 eV in PBEsol, and each state's energy may hold a gain of that kind. As the Fermi level rises through the gap, the defect's charge goes from +1 to 0, then −1, then −2, then −3. (+1/0) lies 1.98 eV above the valence-band top and 5.56 eV below the conduction-band bottom. (0/−1) lies 2.04 eV above the valence-band top and 5.50 eV below the conduction-band bottom. (−1/−2) lies 2.30 eV above the valence-band top and 5.24 eV below the conduction-band bottom. (−2/−3) lies 2.52 eV above the valence-band top and 5.02 eV below the conduction-band bottom.", "At a charge of −3, one F atom nearby moves 1.1 Å away from the site, and then has 2 Pb at 2.20 to 2.27 Å and 2 F at 2.49 to 2.60 Å, while 5 other F atoms move 0.6 to 1.0 Å. At a charge of −2, with one unpaired electron and 92% of the atoms' spin on two F, one F atom nearby moves 1.1 Å away from the site, and then has 2 Pb at 2.24 to 2.26 Å and 2 F at 2.56 to 2.61 Å, while 4 other F atoms move 0.6 to 0.9 Å. At a charge of −1, its 4 nearest F (at first 1.40 Å away) move by up to 0.6 Å outwards and 0.2 Å inwards, and two F have formed a bond of 1.42 Å. At a charge of 0, with one unpaired electron and 74% of the atoms' spin on one Pb and two F, one F atom nearby moves 1.0 Å away from the site, and then has 2 Pb at 2.16 to 2.37 Å and 1 F at 2.58 Å, while 3 other F atoms move 0.6 to 0.9 Å, and two F have formed a bond of 1.42 Å. At a charge of +1, one F atom nearby moves 1.9 Å, and then has 1 F at 1.42 Å, while one other F atom moves 1.1 Å, and 4 atoms have between them formed 2 F–F bonds of 1.42 Å.", "Formation energy, not settled: −0.25 eV with the Fermi level in mid-gap (2.22 eV at the valence-band top and −11.57 eV at the conduction-band bottom), under the conditions of growth that favour the defect most, with a chemical potential, counted from the element at 0 K, of −9.09 eV for B, in equilibrium with F₂ gas at 1000 K and 1 bar and solid PbF₃ from our own calculations. Under the conditions that favour it least, it costs 9.09 eV more. Where the energy is below zero, the defect would form until it had moved the Fermi level.", "At a charge of −2 the defect can capture an electron from the conduction-band bottom, which frees 5.02 eV. Its luminescence isn't settled, since its levels aren't, so these numbers are only for information. The atoms then move, by 7.3 amu^½ Å in mass-weighted distance, and give 2.36 eV to phonons, so the emission peaks at 2.66 eV. Of that relaxation, 0.61 eV is the correction for the cell's size, mostly for the ions' polarisation beyond it. The motion and its forces are only those within the cell. By the forces that set off that motion, the phonons' mean energy is 58 meV, and so the Huang–Rhys factor is 41. That makes the band 0.87 eV wide at half its height in the cold, and 0.97 eV at 300 K. The two states' parabolas cross 0.75 eV up, which is the classical barrier to capture without light. Any error in HSE06's gap passes into these energies.", "At a charge of +1, 0, −1 and −3 at least one starting structure didn't settle, or rearranged the whole cell, and is left out. At a charge of −1 or above, the vacancy's holes can bond the anions around it in many ways. So further starting structures brought those anions together, or moved one towards the empty site. The most promising new structures, if any, were also relaxed in r²SCAN, and count where it finds them clearly lower. A still lower one isn't ruled out.", "These further numbers aren't settled. Another state at a charge of +1 isn't counted, since the whole cell rearranged. If it is counted, then by r²SCAN's own states, at +1, 0, −1, −2 and −3, (+1/−1) lies 2.18 eV above the valence-band top."], "on_the_method": {"known_error": "This sort of defect wasn't checked systematically, but donors' levels deeper than 0.1 eV were 0.4 eV from measured ones on average, and anion vacancies' 0.6 eV; formation energies were 0.5 eV off for Schottky and Frenkel pairs, nearly all in halides, and a like calculation of neutral oxygen vacancies was 0.8 eV off."}}, "run_times": {"this_property": ["Our DFT code, r²SCAN single point, 2 runs (11 atoms): 10 s (75 k-points) and 27 s (336 k-points) on 4 vCPUs (Intel Xeon).", "Our DFT code, HSE06 single point with band energies (11 atoms, 48 k-points, bands at 2 k-points): 2.9 min on 16 vCPUs (AMD EPYC).", "Our DFT code, r²SCAN single point with band energies (11 atoms, 147 k-points, bands at 4 k-points): 12 s on 4 vCPUs (Intel Xeon).", "Our DFT code, r²SCAN DFPT Γ-point phonons, permittivity and Born charges with their ground state (11 atoms, 75 k-points, further k-points of its own for the field's response): 17 s on 16 vCPUs (Intel Xeon).", "pydefect, finite-size charge corrections, 38 runs: 2 to 5 s each on 4 vCPUs, summing to 1.7 min.", "Its runs, timed or not, include those on the perfect crystal, and any on an element, but not those behind its hull of competing phases."]}}